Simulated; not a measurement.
{"formula": "Sr2TaN3", "space_group": "Cmc2_1", "property": "point defect", "of": {"defect": "C on N's site", "site": ["N", "4a", 0, 0.3933, 0.1271]}, "method": {"name": "HSE06 supercell at one k-point, with the atoms held where r²SCAN left them after a search in PBEsol, and corrected for its size", "program": "VASP 6.6.1, with our DFT code for the band gap and the permittivities, and pydefect 0.10.1 for the correction"}, "notes": ["Charges from +1 to −1 were calculated, in a supercell of 72 atoms whose images lie 11.2 Å apart. There, at one mean-value k-point, away from Γ, VASP relaxed nine defect structures with PBEsol, and then, with r²SCAN, the best at each charge that the defect held. A relaxation stops, often at its first step in the second functional, once it is predicted to gain under 4 meV more in the first or 8 meV in the second, and that gain is counted. One that runs out of steps may have up to 50 meV left. The size correction (after Kumagai and Oba) uses a static permittivity of 9.3 to 12.9 by axis. Of two sites it is on the one that is lowest at a charge of −1, by 0.27 eV in PBEsol. Its other charges were started only there, and on another site its levels may differ.", "VASP then ran HSE06 on four of the defect's structures and on the perfect cell, with the atoms held. Those are the states that were stable in r²SCAN or might become so, and the hybrid hasn't tested any other charge. The valence-band top is the perfect cell's highest level, moved by r²SCAN's step from its k-point to the true top, and the gap of 3.3 eV is HSE06's by our DFT code. These values leave out spin–orbit coupling, which hardly changes the ground state's gap.", "Only the nearest neighbours are listed, so longer bonds may be left out.", "The remaining notes are on the crystal's structure and ground state.", "The gap in r²SCAN is typically 20 to 30% too narrow, by our tests."], "caution": "Some of these results are doubtful; see the notes after them.", "structure": {"cell": {"a": 11.783, "b": 6.869, "c": 5.579}, "sites": [["Sr", "8b", 0.1612, 0.1703, 0], ["Ta", "4a", 0, 0.345, 0.4732], ["N", "4a", 0, 0.3933, 0.1271], ["N", "8b", 0.1366, 0.198, 0.5318]], "relaxed_in": "r²SCAN", "starting_structure": "a guess, made by putting other elements into another crystal's structure, and relaxing or resizing it with learned potentials"}, "values": {"host_band_gap_eV": 3.29, "stable_charges": [0, -1], "transition_levels": [{"charges": "0/-1", "above_valence_band_eV": 1.41, "below_conduction_band_eV": 1.87}]}, "ground_state": {"method": "r²SCAN", "program": "our DFT code", "energy_above_hull_meV_per_atom": 0, "magnetic_order": "none"}, "notes_on_the_results": {"notes": ["As the Fermi level rises through the gap, the defect's charge goes from 0 to −1. (0/−1) lies 1.41 eV above the valence-band top and 1.87 eV below the conduction-band bottom. No positive state was found to be stable in the gap (though the crossing (+1/0) lies only 0.09 eV inside the valence band).", "Counting from the valence-band top, the study from r²SCAN's energies, in the same gap, has (+1/0) at 0.20 eV; (0/−1) at 1.48 eV.", "At a charge of −1, it has 2 Ta at 2.02 Å and 2 Sr at 2.57 Å, where N had 2 Ta at 1.96 to 1.99 Å and 2 Sr at 2.54 Å. At a charge of 0, with one unpaired electron and 39% of the atoms' spin on one C, it has 2 Ta at 2.04 Å and 2 Sr at 2.59 Å, where N had 2 Ta at 1.96 to 1.99 Å and 2 Sr at 2.54 Å.", "At a charge of +1, HSE06 leaves a force of 0.8 eV/Å, net of any in the perfect cell, on an atom of a localised state that misses being stable by 0.09 eV, so that state might gain up to some tenths of an eV by relaxing.", "HSE06 often makes so wide a gap too narrow, by a few tenths of an eV or, in the widest, by over 2 eV, so levels may lie further from one edge or both than is given, and one just inside the true gap may be missed."], "on_the_method": {"known_error": "Only two deep acceptors' levels were checked, which were 0.06 and 0.13 eV deeper than measured."}}, "run_times": {"this_property": ["Our DFT code, r²SCAN single point (12 atoms, 48 k-points): 14 s on 4 vCPUs (Intel Xeon).", "Our DFT code, HSE06 single point (12 atoms, 48 k-points): 53 s on 16 vCPUs (Intel Xeon).", "Our DFT code, r²SCAN single point with band energies (12 atoms, 90 k-points, bands at 4 k-points): 20 s on 4 vCPUs (Intel Xeon).", "Our DFT code, r²SCAN DFPT Γ-point phonons, permittivity and Born charges with their ground state (12 atoms, 72 k-points, further k-points of its own for the field's response): 28 s on 16 vCPUs (AMD EPYC).", "pydefect, finite-size charge corrections, 17 runs: 1 to 3 s each on 4 vCPUs, summing to 39 s.", "Its runs, timed or not, include those on the perfect crystal, and the semilocal search for the defect's structures."]}}